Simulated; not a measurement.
{"title": "Si dissolved in β-Ta", "series": ["Guests in β-Ta, between the sites", "Guests in β-Ta, on the host's site", "Si in elemental metals, between the sites", "Si in elemental metals, on the host's site"], "method": "Plane-wave PAW DFT in our DFT code, in a neutral periodic cell of the ideal crystal, of fixed size, at 0 K, with no zero-point energy or spin–orbit coupling. The learned potential PET-OMat-S 1.0 proposed starting structures, and gives none of the values. r²SCAN relaxed them with quicker settings: a 2×2×2 k-mesh, a smearing of 0.2 eV, coarser grids, larger cores for a host's late metals, and plane waves that fade out around 390 eV. r²SCAN's energies are single points at those structures, on a 5×5×5 mesh (interpolated from a coarser one) with that cutoff at 390 eV and a search for lower electronic and magnetic states, and are extrapolated from a smearing of 0.1 eV to none. PBEsol, RPBE and optB86b-vdW gave single points on the coarse mesh, with spin only where r²SCAN has moments and with those structures stretched to each one's own lattice, and take r²SCAN's correction for the mesh. Tantalum has 13 valence electrons.", "definitions": "A solution energy is that of putting one guest atom in the crystal, and is positive where that costs energy. The guest comes from diamond-cubic Si. A removed host atom joins the host. A relaxation volume is by how much the defect would swell the crystal at a fixed shape (which the bulk modulus also assumes), from the cell's pressure. The strain energy is roughly what that swelling would take off the solution energy, and hasn't been taken off. A route's highest saddle includes the making of any vacancy, and so is its activation energy in equilibrium, along its easiest direction. Routes and sites that aren't listed aren't compared, and may be lower.", "known_errors": "These solution energies haven't been checked against measurements. Fast diffusers' activation energies in Ti and Zr were on average 24% off the measured ones. That misses our mark for the values. In tests, a final mesh 1.6 times as dense moved 9 solution energies by 0.03 eV on average (0.9% of their size, and 0.06 eV at most). Cells of twice the size moved 15 solution energies by 0.05 eV on average (1.4% of their size, and 0.19 eV at most). VASP in our DFT code's place moved 9 solution energies by 0.01 eV on average (0.3% of their size, and 0.03 eV at most).", "host": {"name": "β-Ta", "structure": "σ type (the β phase)", "space_group": "P4_2/mnm (136)", "r²SCAN lattice constants, Å": [10.209, 10.209, 5.304], "r²SCAN bulk modulus, GPa": 203, "supercell": "120 sites, at least 14.44 Å from their images"}, "sites": {"on the Ta site": {"solution energy, eV": {"r²SCAN": -1.36, "PBEsol": -1.5, "RPBE": -1.18, "optB86b-vdW": -1.3}, "agreement": "r²SCAN, PBEsol, RPBE and optB86b-vdW put it from -1.50 to -1.18 eV, a spread of 24% of r²SCAN's value.", "in r²SCAN": {"guest's nearest atoms' distances, Å": {"Ta": [2.72, 2.76, 2.77, 2.8, 2.83, 2.83, 2.94, 2.94, 2.96, 2.96, 3.11, 3.12]}, "guest's Bader charge, e": -1.22, "guest's Bader volume, Å³": 18.8, "guest's moment, μB": 0.0, "relaxation volume, Å³": -7.5, "those distances in the perfect crystal, Å": {"Ta": [2.75, 2.79, 2.86, 2.89, 2.9, 2.9, 2.95, 2.95, 2.98, 2.98, 3.12, 3.12]}, "guest's distance from the site, Å": 0.01, "largest move of a host atom, Å": 0.09, "strain energy of the fixed cell, eV": 0.02, "atoms around the guest (x y z from it, Å)": "Ta 0.67 -2.64 0.00; Ta -1.94 -1.96 0.00; Ta -0.63 2.70 0.00; Ta 1.95 2.01 0.00; Ta 0.31 1.10 2.59; Ta 0.31 1.10 -2.59; Ta -2.56 0.59 1.31; Ta -2.56 0.59 -1.31; Ta 2.52 -0.81 1.32; Ta 2.52 -0.81 -1.32; Ta -0.39 -1.59 2.64; Ta -0.39 -1.59 -2.65", "each Wyckoff site's energy over the lowest, with the quicker settings, eV": [["2a", 0.15], ["4f", 2.56], ["8i", 1.24], ["8i", 0.0], ["8j", 1.01]]}}, "added, as an interstitial": {"solution energy, eV": {"r²SCAN": 1.16, "PBEsol": 1.01, "RPBE": 1.17, "optB86b-vdW": 1.13}, "agreement": "r²SCAN, PBEsol, RPBE and optB86b-vdW put it from 1.01 to 1.17 eV, a spread of 14% of r²SCAN's value.", "in r²SCAN": {"form": "The guest lies off the sites, 0.75 Å from the nearest. Empty or shared sites: Ta (0.8 Å from the guest), Ta (3.4 Å from the guest). An atom of Ta (2.5 Å from the guest) lies off the sites, 2.48 Å from an atom of Ta. An atom of Ta (3.9 Å from the guest) lies off the sites, 2.48 Å from an atom of Ta.", "guest's nearest atoms' distances, Å": {"Ta": [2.49, 2.56, 2.56, 2.65, 2.7, 2.7, 2.81, 2.81, 2.83, 3.23]}, "guest's Bader charge, e": -1.39, "guest's Bader volume, Å³": 17.4, "guest's moment, μB": 0.0, "relaxation volume, Å³": 15.2, "atoms around the guest (x y z from it, Å)": "Ta 0.70 -0.70 2.29; Ta 1.19 1.04 -2.02; Ta -1.04 -1.19 -2.02; Ta -1.83 1.83 -0.57; Ta 0.76 2.46 0.82; Ta -2.46 -0.76 0.83; Ta -0.51 -2.66 0.74; Ta 2.66 0.51 0.74; Ta 1.95 -1.95 -0.65; Ta -1.73 1.73 2.11", "strain energy of the fixed cell, eV": 0.07}}}, "compared": {"lowest of these sites": {"r²SCAN": "Ta site", "PBEsol": "Ta site", "RPBE": "Ta site", "optB86b-vdW": "Ta site"}, "each route's highest saddle over the guest on its lowest site, eV": {"as an interstitial": {"r²SCAN": 3.72, "PBEsol": 3.74, "RPBE": 3.4, "optB86b-vdW": 3.6}}}, "run_times": ["r²SCAN relaxation of the perfect supercell, in our DFT code (120 atoms): 214 s on 16 vCPUs (AMD EPYC).", "r²SCAN single points at the full cutoff, on the fine mesh with a search for lower electronic states, and on the coarse mesh, in our DFT code, 6 runs (120 to 121 atoms): 960 to 1,743 s each on 16 vCPUs (AMD EPYC, Intel Xeon).", "single points in PBEsol, RPBE, optB86b-vdW, in our DFT code, 3 runs (120 to 121 atoms): 271 to 1,536 s each on 8 vCPUs (AMD EPYC, Intel Xeon).", "relaxations of a reference crystal or molecule in each functional, in our DFT code, 6 runs (1 to 30 atoms): 5 to 141 s each on 8 vCPUs (AMD EPYC).", "a search for single sites' forms with the learned potential PET-OMat-S 1.0, which only proposes structures (120 atoms): 197 s on 4 vCPUs (AMD EPYC).", "r²SCAN relaxations of one site, in our DFT code (120 atoms): 1,597 s on 8 vCPUs (AMD EPYC).", "a search for forms and paths with the learned potential PET-OMat-S 1.0, which only proposes structures (121 atoms): 786 s on 8 vCPUs (Intel Xeon).", "a stretch of the search for the lowest path, which is many r²SCAN relaxations and elastic bands, in our DFT code, 4 runs (121 atoms): 69 to 3,905 s each on 16 vCPUs (AMD EPYC, Intel Xeon)."]}